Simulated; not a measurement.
{"property": "capture of carriers at a defect's level", "host": "4H-SiC", "formula": "SiC", "space_group": "P6_3mc", "defect": "Ge on a site of Si next to Mg on a site of Si", "symbol": "Ge_Si–Mg_Si", "level": "(+1/0)", "lies_on": "the hexagonal site of Si and the quasi-cubic site of Si", "series": ["Capture at the levels of Ge_Si–Mg_Si in 4H-SiC", "Capture at the (+1/0) level of Ge_Si in 4H-SiC, alone and with a neighbouring defect", "Capture at the (+1/0) level of Mg_Si in 4H-SiC, alone and with a neighbouring defect"], "method": "Every value is calculated by DFT, and not measured, in our plane-wave PAW DFT code. Each is under its method's name: the screened hybrid HSE06; DD-r²SCAN, which is r²SCAN with a share of 1/ε∞ = 0.151 of unscreened exact exchange; the middle-range hybrid HISS; or plain r²SCAN, whose gap is too narrow. The cell has 160 sites, on r²SCAN's lattice, with a shifted 2×2×2 k-mesh and smooth cutoffs centred on 390 eV (HSE06, DD-r²SCAN, HISS and r²SCAN). Each charge's start came from a search of many sites, shapes and spins in r²SCAN and HSE06, on an earlier build. HSE06 relaxed those starts. To find two states that a downhill path joins, one charge's structure is then given the other charge and relaxed. Each method relaxed both states at those spins, and followed each along the line through the minima, with closed shells kept unpolarised. Lower electronic states were searched for at both minima's structures, and not at the other points. The points take a looser SCF tolerance than the default, which moved a test's energy by under 0.2 meV. Where the carrier leaves its orbital on the defect, the difference of the two curves is extended as a straight line. Levels have Kumagai and Oba's correction (Phys. Rev. B 89, 195205), and count from that method's own band edges. The ions beyond the cell are added, as a second vibration that a point charge displaces, to the relaxation energies, Huang–Rhys factors, light, barriers and cross-sections. Cross-sections follow Alkauskas, Yan and Van de Walle (Phys. Rev. B 90, 075202), on each method's anharmonic curves. All take HSE06's electron–phonon coupling with the bands within 26 meV of the edge, uncorrected for the cell's charge, and a point charge's Sommerfeld factor at HSE06's harmonic mean mass. That analysis is by our own code. There is no spin–orbit coupling, dispersion term, vibrational entropy or narrowing of the gap by vibrations.", "lab_check": {"result": "This kind missed most of the marks that were set before it was compared with measurements. Only its levels passed. The figures are HSE06's, mostly for Si, Ge and GaN, and no gate oxide or silicon nitride was checked.", "levels": "Passed in HSE06 and DD-r²SCAN, and missed in the other two. 55 of 57 were found, and missed by 0.13 eV on average (10% of the gap), and by up to 0.67. DD-r²SCAN's missed by 0.13, HISS's by 0.18 and r²SCAN's by 0.28. Differences within a host missed by 0.14 eV, which is 90% of their mean size, though those over 0.2 eV had the right sign in 93% of pairs. The only three in oxides (Ga₂O₃ and ZnO) were all about 0.4 eV too shallow (34 to 71% of their depth). HSE06's gaps of GaN and AlN are 8% too narrow, and the other hybrids' 5 to 16% too wide. Oxides' gaps may be further off.", "relaxation_energies": "Missed. 20 were too large by 0.17 eV on average (53% of the measured mean), as an offset and not a factor, and the other hybrids' were larger still. In GaN about 0.07 eV of that comes from how the measured ones are defined. Changes within a host were good to 28%, and those over 0.1 eV had the right sign in 96% of pairs. Ten phonon energies were 37% too low, largely as they leave out the ions beyond the cell.", "light": "Missed. All 16 energies were too low, by 0.45 eV on average (17%; DD-r²SCAN's missed by 12% and HISS's by 11%) and by up to 1.3 in ZnO, though changes over 0.2 eV within a host all had the right sign. Ten widths in GaN were within 11% on average, but their order was unreliable.", "cross_sections": "Missed badly. 30 of 44 got a value. The 16 that release under three times their relaxation energy were off by a median factor of 10, and by up to 10⁵. The other 14 were off by a median factor of about 6,000, and by up to 10¹⁰ or more, nearly all too low, as were all 7 at attractive centres.", "barriers": "Missed. The cross-sections' own had a value for only 11, which missed by 0.02 eV on average, or as much as their size. Of the 16 classical barriers on the curves, 8 were under 0.1 eV, and the rest were 0.12 to 2.3 eV. So a high barrier or a small cross-section here doesn't show that the real capture is slow."}, "known_error": "A random sample, of 69 levels of 25 defects, was repeated in HSE06 in a cell about twice as large, at one k-point. In gaps over 2 eV the levels moved by 0.3% of the gap on average, the relaxation energies by 1.5% of their mean and the barriers by 5% of theirs. In narrower gaps those were 1.3%, 7% and 27%, the last mostly in a few cases. Cross-sections typically moved under twofold, but at worst by over 10⁵ (in Ge). By the later, fuller set of those repeats, about one in nine distances between the minima, and one in seven Huang–Rhys factors, moved by 10% or more. Searching 26 crossings in all coordinates changed their barriers by about 20% of their mean, and lowered 5 by over 0.1 eV. In a small cell, VASP's HSE06 repeated 172 sums of the two relaxation energies to 0.3% of their mean in the wider gaps, and to 0.5% in the narrower. In one more it ended in another electronic state, and was 55% higher. A barrier that rests on an extended curve is rough. Searching 61 defects again, with three times the random moves, found a lower state at 7 of their 183 stable charges (4%).", "definitions": "Q is the mass-weighted distance along the straight line from the higher charge's minimum (x = 0) to the lower's (x = 1). A charge's relaxation energy is its energy at the other's structure above its own minimum. Its phonon energy is from the cell's curvature along Q about that minimum, and its Huang–Rhys factor counts the phonons in its relaxation. A barrier on the curves is the least classical energy at which the two states meet, with the carrier at its band's edge. Tunnelling or a crossing off the line can make a real activation energy far lower, and a repulsive centre's field adds to it. Marcus's is (released − λ)²/4λ, for the mean relaxation energy λ, where the two are within twofold. A capture is inverted if it releases more than the final charge's relaxation energy. Light's energies are vertical ones, between the level and that band's edge. They're given where they lie in the gap and both charges keep the carrier on the defect, and don't show that it glows. A width is at half height, for a Gaussian. It takes one vibration along the line for all those in the cell, and so is narrower than they would give wherever soft and stiff ones both take part. A cross-section is for direct capture by many phonons alone, into one final structure, and is the coefficient over √(3kT/m), with the density-of-states mass. It leaves out capture through excited or hydrogen-like states, other vibrations, Auger capture and light, so a real one can be far larger. The carrier is taken to be in its band, though many oxides trap holes by themselves. A host's atom between the sites, with an empty site beside it, has sometimes just swung aside by about 1 Å, with its bonds whole. A small v is a vacancy.", "band_gap_eV": {"HSE06": 3.14, "DD-r²SCAN": 3.5, "HISS": 3.68, "r²SCAN": 2.61}, "level_above_valence_band_eV": {"HSE06": 0.34, "DD-r²SCAN": 0.47, "HISS": 0.54, "r²SCAN": 0.05}, "distance_between_the_minima_u½Å": {"HSE06": 0.76, "DD-r²SCAN": 0.8, "HISS": 0.9, "r²SCAN": 0.57}, "longest_move_of_an_atom_Å": {"HSE06": 0.06, "DD-r²SCAN": 0.06, "HISS": 0.06, "r²SCAN": 0.04}, "part_of_each_relaxation_energy_from_ions_beyond_the_cell_eV": 0.09, "states": [{"charge": 1, "net_spin_μB": 3, "structure_in_HSE06": "One Ge lies on a 4-fold site of Si, with 4 C at 1.93 to 1.96 Å. One Mg lies on a 4-fold site of Si, with 4 C at 2.11 to 2.15 Å. Those two atoms are 3.17 Å apart.", "relaxation_energy_eV": {"HSE06": 0.29, "DD-r²SCAN": 0.31, "HISS": 0.39, "r²SCAN": 0.19}, "phonon_energy_meV": {"HSE06": 54, "DD-r²SCAN": 53, "HISS": 55, "r²SCAN": 52}, "Huang_Rhys_factor": {"HSE06": 4.5, "DD-r²SCAN": 4.8, "HISS": 6.2, "r²SCAN": 2.7}}, {"charge": 0, "net_spin_μB": 2, "structure_in_HSE06": "One Ge lies on a 4-fold site of Si, with 4 C at 1.92 to 1.97 Å. One Mg lies on a 4-fold site of Si, with 4 C at 2.05 to 2.15 Å. Those two atoms are 3.12 Å apart.", "relaxation_energy_eV": {"HSE06": 0.31, "DD-r²SCAN": 0.34, "HISS": 0.44, "r²SCAN": 0.18}, "phonon_energy_meV": {"HSE06": 59, "DD-r²SCAN": 59, "HISS": 62, "r²SCAN": 53}, "Huang_Rhys_factor": {"HSE06": 4.5, "DD-r²SCAN": 5.0, "HISS": 6.3, "r²SCAN": 2.5}}], "electron_capture": {"reaction": "Ge_Si–Mg_Si(+1) + e⁻ → Ge_Si–Mg_Si(0)", "centre": "attractive", "energy_released_eV": {"HSE06": 2.8, "DD-r²SCAN": 3.03, "HISS": 3.14, "r²SCAN": 2.56}, "barrier_rests_on_an_extended_curve_in": "HSE06, DD-r²SCAN, HISS and r²SCAN", "barrier_on_the_curves_eV": {"HSE06": "over 2.5", "DD-r²SCAN": "over 2.5", "HISS": "over 2.5", "r²SCAN": "over 2.5"}, "Marcus's_barrier_eV": {"HSE06": "over 2.5", "DD-r²SCAN": "over 2.5", "HISS": "over 2.5", "r²SCAN": "over 2.5"}, "emitted_light_eV": {"HSE06": 2.49, "DD-r²SCAN": 2.69, "HISS": 2.7, "r²SCAN": 2.38}, "its_width_at_0_K_eV": {"HSE06": 0.33, "DD-r²SCAN": 0.36, "HISS": 0.38, "r²SCAN": 0.28}, "absorbed_light_that_frees_the_carrier_eV": {"HSE06": 3.09, "DD-r²SCAN": 3.34, "HISS": 3.53}, "doubts_on_the_cross_section": "In HSE06 the capture releases over three times its relaxation energy, where one vibration gives far too little, and other routes usually take over. An attractive centre often captures much faster through its hydrogen-like states.", "direct_multiphonon_cross_section_at_300_K_cm²": {"HSE06": "under 1e-24", "DD-r²SCAN": "under 1e-24", "HISS": "under 1e-24", "r²SCAN": "under 1e-24"}, "in_HSE06": {"coupling_eV_per_u½Å": 0.0046, "coupling_taken_at": "Ge_Si–Mg_Si(0)", "Sommerfeld_factor_at_300_K": 9.5}}, "hole_capture": {"reaction": "Ge_Si–Mg_Si(0) + h⁺ → Ge_Si–Mg_Si(+1)", "centre": "neutral", "energy_released_eV": {"HSE06": 0.34, "DD-r²SCAN": 0.47, "HISS": 0.54, "r²SCAN": 0.05}, "barrier_on_the_curves_eV": {"HSE06": 0.0, "DD-r²SCAN": 0.03, "HISS": 0.02, "r²SCAN": 0.03}, "Marcus's_barrier_eV": {"HSE06": 0.0, "DD-r²SCAN": 0.02, "HISS": 0.01, "r²SCAN": 0.02}, "emitted_light_eV": {"DD-r²SCAN": 0.16, "HISS": 0.15}, "absorbed_light_that_frees_the_carrier_eV": {"HSE06": 0.65, "DD-r²SCAN": 0.81, "HISS": 0.98, "r²SCAN": 0.23}, "direct_multiphonon_cross_section_at_300_K_cm²": {"HSE06": 3.2e-15, "DD-r²SCAN": 2.4e-15, "HISS": 3e-15, "r²SCAN": 8.8e-16}, "its_range_among_the_hybrids_in_decades": 0.1, "in_HSE06": {"coupling_eV_per_u½Å": 0.034, "coupling_taken_at": "Ge_Si–Mg_Si(+1)", "Sommerfeld_factor_at_300_K": 1.0, "coefficient_at_300_K_cm³_per_s": 3e-08, "cross_section_cm²": {"150 K": 4.6e-15, "450 K": 2.6e-15}, "its_activation_energy_near_300_K_eV": -0.01}}, "agreement_between_methods": {"the_level_lies": {"in the gap's lower half": "HSE06, DD-r²SCAN, HISS and r²SCAN"}, "the_lower_barrier_on_the_curves_is": {"the hole's": "HSE06, DD-r²SCAN, HISS and r²SCAN"}, "the_electron's_capture_is": {"inverted": "HSE06, DD-r²SCAN, HISS and r²SCAN"}, "the_hole's_capture_is": {"inverted": "HSE06, DD-r²SCAN and HISS", "not inverted": "r²SCAN"}, "range_of_λ_among_the_hybrids_as_percent_of_its_mean": 33}, "atoms_in_HSE06": {"orbital_that_takes_the_carrier": "By Löwdin's projections at x = 0.5 and one k-point, which can make like atoms differ, it has 34% on C6 (mostly p) and 24% on C1 (mostly p), and 8% on the half of the atoms that is furthest from the defect.", "bonds_and_near_distances_that_change_most_Å_from_+1_to_0": ["Mg1–C1 2.148 → 2.081", "C6–Mg1 2.114 → 2.050", "Si1–C6 1.867 → 1.821", "C7–Mg1 2.114 → 2.152", "C5–Mg1 2.113 → 2.149", "Si4–C1 1.851 → 1.816"], "columns": "atom | place at x = 0, in Å from the defect's middle | move to x = 1, in Å | moments at x = 0 and 1, in μB | Bader charges likewise", "nearest_atoms": ["Ge1 | 0.78 0.45 1.30 | -0.03 -0.02 -0.01 | 0.03 0.01 | 1.59 1.59", "Mg1 | -0.78 -0.45 -1.30 | 0.03 -0.02 0.02 | 0.18 0.12 | 1.60 1.62", "C1 | -0.84 -0.49 0.84 | -0.03 0.01 -0.05 | 0.39 0.14 | -2.21 -2.44", "C2 | 2.36 -0.48 0.64 | -0.01 0.00 -0.01 | 0.00 0.00 | -2.55 -2.56", "C3 | 0.76 2.28 0.64 | 0.00 -0.01 0.00 | 0.00 0.00 | -2.55 -2.57", "C4 | 0.76 0.44 3.27 | 0.00 0.00 0.00 | 0.04 0.02 | -2.52 -2.56", "C5 | -2.53 -1.46 -1.93 | -0.01 0.00 -0.01 | 0.39 0.43 | -2.51 -2.47", "C6 | 0.97 -1.46 -1.93 | -0.04 0.03 -0.01 | 0.39 0.07 | -2.52 -2.84", "C7 | -0.78 1.57 -1.93 | 0.00 0.01 -0.01 | 0.39 0.42 | -2.52 -2.47", "Si1 | 0.79 -1.35 -3.79 | 0.01 -0.01 0.04 | 0.04 0.01 | 2.86 2.87", "Si2 | 2.35 -0.44 -1.23 | -0.03 -0.03 -0.03 | 0.03 0.01 | 2.88 2.88", "Si3 | 0.77 -3.16 -1.22 | 0.02 0.04 -0.02 | 0.03 0.01 | 2.87 2.87", "Si4 | -2.37 0.45 1.31 | 0.02 -0.02 0.01 | 0.03 0.01 | 2.87 2.88"]}, "curves_in_HSE06": {"columns": "x | Q in u½Å | the cell's energy in eV above its own minimum, of Ge_Si–Mg_Si(+1) | of Ge_Si–Mg_Si(0). Brackets mark a point that the curve leaves out, as one charge's electrons are changing their state there or before it, and a dash one that wasn't obtained.", "points": ["-3.57 | -2.73 | 2.595 | –", "-2.62 | -2.00 | 1.400 | –", "-1.72 | -1.31 | 0.601 | –", "-0.83 | -0.63 | 0.140 | (0.324)", "0.00 | 0.00 | 0.000 | 0.220", "0.25 | 0.19 | 0.013 | 0.129", "0.50 | 0.38 | 0.051 | 0.058", "0.75 | 0.57 | 0.113 | 0.015", "1.00 | 0.76 | 0.201 | 0.000", "1.77 | 1.35 | 0.616 | 0.147", "2.55 | 1.94 | (1.185) | 0.610", "3.32 | 2.53 | – | 1.408", "4.13 | 3.15 | – | 2.607"]}, "host_crystal": {"primitive_cell_Å": ["3.0779 0.0000 0.0000", "-1.5390 2.6655 0.0000", "0.0000 0.0000 10.0772"], "supercell_matrix": [[0, 4, 0], [2, -1, -1], [-5, -2, 0]], "nearest_image_Å": 12.3, "means_over_directions_in_r²SCAN": {"optical_permittivity": 6.64, "static_permittivity": 10.0, "mean_longitudinal_optical_phonon_meV": 121}, "masses_of_one_band_and_valley_in_HSE06": {"electron": {"density_of_states": 0.35, "harmonic_mean": 0.34}, "hole": {"density_of_states": 1.6, "harmonic_mean": 0.68}}}, "notes_on_the_results": {"notes_with_values_in_HSE06_unless_they_name_another_method": ["In the search for starts this pair at +1 and 0 lay above its separated parts at every Fermi level, so there it isn't bound, and would last only while they can't move."]}, "run_times": ["HSE06 relaxation and search for lower electronic states in our DFT code, 3 runs (160 atoms): 26 to 36 s each on one H100.", "HSE06 in our DFT code: both charges' relaxations, the points of both curves, and the searches for lower electronic states (160 atoms): 213 s on one H100.", "HSE06 relaxation of the perfect supercell, and band edges in the primitive cell, in our DFT code (160 atoms): 12 s on one H200.", "HSE06 electron–phonon couplings with the band edges in our DFT code (160 atoms): 131 s on one H100.", "DD-r²SCAN in our DFT code: both charges' relaxations, the points of both curves, and the searches for lower electronic states (160 atoms): 230 s on one H100.", "DD-r²SCAN relaxation of the perfect supercell, and band edges in the primitive cell, in our DFT code (160 atoms): 15 s on one H100.", "HISS in our DFT code: both charges' relaxations, the points of both curves, and the searches for lower electronic states (160 atoms): 238 s on one H100.", "HISS relaxation of the perfect supercell, and band edges in the primitive cell, in our DFT code (160 atoms): 33 s on one H200.", "r²SCAN in our DFT code: both charges' relaxations, the points of both curves, and the searches for lower electronic states (160 atoms): 1,015 s on 32 vCPUs (AMD EPYC 9755).", "r²SCAN relaxation of the perfect supercell, and band edges in the primitive cell, in our DFT code (160 atoms): 17 s on 32 vCPUs (AMD EPYC)."]}